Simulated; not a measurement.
{"formula": "BiTeI", "space_group": "P3m1", "property": "relaxed structure and ground state", "method": {"name": "r²SCAN-L", "program": "VASP 6.6.1", "in_general": "The crystal is relaxed with density functional theory in VASP, a plane-wave PAW code, using r²SCAN-L, a meta-GGA functional that takes the density's Laplacian in place of the orbitals' kinetic energy, with spin. DFT starts from a learned potential's guess (PET-MAD or PET-OMat) where that lies near the starting structure, and from the starting structure too where the guess goes far. A few collinear magnetic orders are tried wherever a moment survives, and the relaxation keeps the starting symmetry unless such an order lowers it. All this is at 0 K, for perfectly ordered crystals, without zero-point energy, spin–orbit coupling, a Hubbard U or long-range dispersion forces. VASP gives the energies, forces and stresses, and our own optimiser moves the atoms and the cell, with the stress corrected for the finite cutoff. With moments it converges badly in VASP at these settings. In our tests on 16 small magnets a tenth of its runs failed, and only four crystals had a result after four or more hours on 16 CPUs. Four elements that it doesn't take here converged in it to energies that seem too low by over 0.1 eV per atom, and a compound could do the same.", "caveats": ["Spin–orbit coupling, which is left out, may narrow or close this gap. In our tests on 266 insulators with bismuth, pooled over methods from PBE and r²SCAN to hybrids and G₀W₀, it took 0.45 eV off the gap in the median, and up to 1.7.", "In our tests this functional took one or more elements, which it isn't run on, to energies that seem too low by over 0.1 eV per atom. A compound could do the same.", "It is sometimes given in P3, a subgroup of this structure's P3m1."]}, "structure": {"cell": {"a": 4.397, "c": 7.279}, "sites": [["Bi", "1a", 0, 0, 0], ["Te", "1b", "1/3", "2/3", 0.2328], ["I", "1c", "2/3", "1/3", 0.7119]], "relaxed_in": "r²SCAN-L", "starting_structure": "a calculated one from the Materials Project", "before_relaxation": {"space_group": "P3m1", "cell": {"a": 4.396, "c": 7.223}, "sites": [["Bi", "1a", 0, 0, 0], ["Te", "1b", "1/3", "2/3", 0.2345], ["I", "1c", "2/3", "1/3", 0.7102]]}}, "values": {"volume_Å3_per_atom": 40.63, "density_g_per_cm3": 6.31, "formation_energy_eV_per_atom": -0.419, "band_gap_eV": 1.51, "least_direct_gap_eV": 1.59, "magnetic_order": "none"}, "notes_on_the_results": {"notes": ["Relaxed BiTeI: space group P3m1, 3 atoms in the primitive cell, 40.63 Å³ per atom, 6.31 g/cm³", "Neighbours: Bi has 3 Te at 3.05 Å and 3 I at 3.29 Å [BiTe₃I₃ octahedron, angles 84 to 92°]. Te has 3 Bi at 3.05 Å. I has 3 Bi at 3.29 Å.", "The strongest bonds, judged by their lengths, form layers, and the shortest contact between those is Te–I at 4.31 Å.", "Formation energy: −0.419 eV per atom, from rhombohedral Bi (space group R-3m), trigonal Te (space group P3_121) and solid I₂ (space group Cmce).", "Magnetism: no moments survive from a start with parallel spins.", "Band gap (r²SCAN-L): 1.51 eV, indirect, from a point near k = (0.05, 0.05, 0.5) to A. At their nearest, the two edges' k-points lie 0.15 Å⁻¹ apart. The least direct gap is 1.59 eV, at A. Spin–orbit coupling, which is left out, may narrow or close this gap. In our tests on 266 insulators with bismuth, pooled over methods from PBE and r²SCAN to hybrids and G₀W₀, it took 0.45 eV off the gap in the median, and up to 1.7. Here k is in the reciprocal axes of the conventional cell."]}, "run_times": {"this_calculation": ["VASP, r²SCAN-L single point (3 atoms, 75 k-points, spin-polarised, light settings): 73 s on 4 vCPUs (Intel Xeon).", "The learned potential PET-OMat, finite-difference Hessian to precondition DFT's relaxation, 2 runs (3 atoms): 8 to 17 s each on 4 vCPUs.", "VASP, r²SCAN-L relaxation, 2 runs (3 atoms, 3 steps): 14 min (75 k-points) and 20 min (196 k-points) on 4 vCPUs (AMD EPYC).", "VASP, r²SCAN-L single point with band energies (3 atoms, 108 k-points, bands at 98 k-points): 4.0 min on 4 vCPUs (AMD EPYC).", "Together these used 2.6 vCPU-hours."]}}